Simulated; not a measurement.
{"formula": "CeNpAsO", "space_group": "P2_1", "property": "a calculation that gave no result", "of": {"calculation": "a Mössbauer calculation", "settings": {"element": "Np"}}, "method": {"name": "a Mössbauer calculation, for the crystal as relaxed in r²SCAN+rVV10", "program": "dft"}, "notes": ["The remaining notes are on the crystal's structure and ground state.", "The crystal's relaxation began in space group Pmc2_1 with 8 atoms in the primitive cell, and didn't keep that symmetry.", "r²SCAN leaves the 4f electron of trivalent Ce at the Fermi level, which can make an insulator a metal. A partly filled 4f shell has several states in r²SCAN, and a calculation can end in one that is up to 0.1 eV per atom above the lowest.", "A partly filled 5f shell has several states in r²SCAN, and a calculation can end in one that is up to 0.1 eV per atom above the lowest, with another gap and another ranking of the magnetic orders. In our tests, r²SCAN's volumes for metals with moments on uranium, plutonium or americium ran from 6% too small to 15% too large. An order of the 5f electrons can distort a crystal far more here than it really does: in our tests it strained a cubic one by 3.5%.", "The ground state's moments on neptunium are the spins alone, without the orbital moments that spin–orbit coupling brings. The real moments on neptunium, and their order, may be quite different, and in many such metals they vanish.", "DFT can miss strong correlation in the 5f bands of neptunium, so the real states at the Fermi level may be quite different.", "r²SCAN+rVV10 can give a metal moments that are too large, or that the real one lacks, and can choose the wrong order."], "caution": "The crystal's structure or ground state is in some doubt; see the notes after the results.", "structure": {"cell": {"a": 4.064, "b": 6.104, "c": 7.974, "beta": 104.26}, "sites": [["Ce", "2a", 0.1725, 0, 0.3385], ["Np", "2a", 0.435, 0.934, 0.8873], ["As", "2a", 0.1887, 0.5001, 0.3703], ["O", "2a", 0.4174, 0.575, 0.8364]], "relaxed_in": "r²SCAN+rVV10", "starting_structure": "a calculated one from the Open Quantum Materials Database"}, "ground_state": {"method": "r²SCAN+rVV10", "program": "dft", "energy_above_hull_meV_per_atom": 163, "magnetic_order": "ferromagnetic"}, "notes_on_the_results": {"notes": ["It was stopped before it finished.", "The remaining notes are on the crystal's structure and ground state.", "Relaxing the crystal in its magnetic order failed or led to another order, so its structure is not its own minimum."]}, "run_times": {"this_calculation": ["r²SCAN+rVV10 single point with electric field gradients, with its SCF unconverged, 2 runs (16 atoms, 480 k-points, spin-polarised, 800 eV cutoff): 69 min to 1.8 h each on 32 vCPUs (Intel Xeon).", "r²SCAN+rVV10 single point with electric field gradients, with its SCF unconverged, 2 runs (16 atoms, 240 k-points, spin-polarised, 800 eV cutoff): 36 to 67 min each on 16 vCPUs.", "r²SCAN+rVV10 single point with electric field gradients, out of memory (16 atoms, 480 k-points, spin-polarised, 800 eV cutoff): 3 s on 32 vCPUs (Intel Xeon).", "Together these used 122 vCPU-hours."]}}